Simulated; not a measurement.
{"conductor": "NbP (TaAs type)", "space_group": "I4_1md (109)", "shape": "a free-standing (100) film", "atoms_in_the_bare_cut's_repeat": "Nb6P6", "nominal_thickness_nm_at_r²SCAN's_lattice": 0.5, "series": ["The (100) films of NbP (TaAs type)"], "about": "The ballistic conductance counts the channels that are open along the current, with the atoms at rest. It's the most that this perfect periodic structure could pass, with ideal contacts, and isn't a resistivity: a real line conducts far less once it's longer than a mean free path, and roughness can scatter its surface's states most.", "method": "Plane-wave PAW DFT in VASP, in r²SCAN, PBEsol and RPBE, at 450 eV, with the datasets P and Nb_pv, about 15 Å of vacuum and no dipole correction. The structure is r²SCAN's, and in PBEsol and RPBE it's scaled evenly to that method's own bulk volume, without being relaxed again. The self-consistent run, which gives the work function, has a Gaussian smearing of 0.06 eV, and k-points that span 60 Å or more. In its fixed potential we took the bands and their slopes at 90 k-points in r²SCAN. Our own script then continued each level linearly across its cell of that mesh, found the chemical potential at 300 K, and averaged the number of open channels over the electrons' energies. The bulk's values are calculated likewise, along the same direction, with our tests' finer mesh and shorter step, which may still leave them a few per cent too high. The nominal thickness is that of a layer that holds the conductor's atoms at the bulk's mean volume for an atom. The excess energy is at 0 K, over as much of the bulk crystal as its atoms make. 1 fΩ m² is 10⁻¹⁵ Ω m², and one quantum is 77.5 µS.", "structure_found_by": "It's a flat cut through the crystal. It keeps r²SCAN's bulk lattice along its plane, in the shortest repeat. PBEsol relaxed all its atoms, both as cut and from a shaken start with no symmetry. The shaken one ended no lower, to within 5 meV, so r²SCAN then relaxed the other. Longer repeats and other packings weren't searched, so it needn't be the lowest form, and a real film might reconstruct or break up. r²SCAN's relaxation has 0.1 eV of smearing, and k-points that span 40 Å or more. With those it also tried a start with parallel moments and one with mixed signs. The cell is 0.067 eV lower with moments, so it was relaxed again with them, and the other methods start from those. Each method's final run also started from larger moments, whose state is taken, with no further relaxation, if it's over 3 meV lower. Another magnetic order may be lower still.", "tests": "Our sums gave free electrons' exact conductance within 1% in one, two and three dimensions, but they can miscount at a node or a small gap, usually upwards, unless the mesh there is very fine. Several metals' bulk conductances are within about 1% of those that a second code, our DFT code, gave by another method, and CoSi's and CuAl2's within 3%. A finer mesh moved most tested bulks' by at most about 1%. In seven films, of Cu, Ru, Mo, NiAl, MoP, CoSi and NbAs, a cutoff of 600 eV, 5 Å more vacuum, denser k-points or a finer mesh for the bands moved r²SCAN's conductance by at most 1.1%, its excess energy by 0.4% and its work function by 0.03 eV (0.7%). ", "lab_check": "The conductance hasn't been checked against measurements. The work functions missed our check, on 24 clean faces of ten elements, in films of 1.5 nm or more, against Derry, Kern and Worth's recommended values (as arXiv:1902.07811 quotes them). On average r²SCAN's were 0.28 eV (5.9%) off, PBEsol's 0.20 eV (4.2%) and RPBE's 0.41 eV (8.7%), mostly too low, where our mark was 5%. Their changes between faces were 38 to 43% off, against a mark of 35%, though about 89% had the right sign.", "doubts": ["Some of these results are doubtful; see the notes after them."], "results": {"r²SCAN": {"ballistic_conductance_along": {"[010]": {"in_quanta_of_2e2_over_h_per_nm_of_width": 3.07, "per_area_of_the_cross_section_per_fOhm_m2": 0.473, "the_bulk's_per_fOhm_m2": 0.0568, "over_the_bulk's": 8.33, "quanta_with_the_chemical_potential_shifted_by_eV": {"-0.2": 3.76, "-0.1": 3.62, "+0.1": 2.46, "+0.2": 2.9}, "percent_in_the_up_spin": 71}, "[001]": {"in_quanta_of_2e2_over_h_per_nm_of_width": 1.37, "per_area_of_the_cross_section_per_fOhm_m2": 0.212, "the_bulk's_per_fOhm_m2": 0.0256, "over_the_bulk's": 8.28, "quanta_with_the_chemical_potential_shifted_by_eV": {"-0.2": 1.59, "-0.1": 1.58, "+0.1": 1.06, "+0.2": 1.19}, "percent_in_the_up_spin": 59}}, "density_of_states_at_the_chemical_potential_per_eV_and_atom_of_the_conductor": 0.678, "the_bulk's_density_of_states": 0.0444, "work_function_eV": 4.68, "excess_energy_eV_per_atom": 1.105, "excess_energy_per_nominal_surface_J_m2": 2.76, "moments_in_the_atoms'_spheres_muB": {"least": -0.14, "most": 0.59, "sum": 0.92}}, "PBEsol": {"lengths_scaled_by": 0.9912, "ballistic_conductance_along": {"[010]": {"in_quanta_of_2e2_over_h_per_nm_of_width": 3.56, "per_area_of_the_cross_section_per_fOhm_m2": 0.553, "the_bulk's_per_fOhm_m2": 0.0604, "over_the_bulk's": 9.16, "quanta_with_the_chemical_potential_shifted_by_eV": {"-0.2": 3.25, "-0.1": 2.59, "+0.1": 4.18, "+0.2": 3.94}, "percent_in_the_up_spin": 71}, "[001]": {"in_quanta_of_2e2_over_h_per_nm_of_width": 1.43, "per_area_of_the_cross_section_per_fOhm_m2": 0.222, "the_bulk's_per_fOhm_m2": 0.0272, "over_the_bulk's": 8.15, "quanta_with_the_chemical_potential_shifted_by_eV": {"-0.2": 1.79, "-0.1": 1.29, "+0.1": 1.57, "+0.2": 1.45}, "percent_in_the_up_spin": 59}}, "density_of_states_at_the_chemical_potential_per_eV_and_atom_of_the_conductor": 0.862, "the_bulk's_density_of_states": 0.0478, "work_function_eV": 4.58, "excess_energy_eV_per_atom": 1.155, "excess_energy_per_nominal_surface_J_m2": 2.94, "moments_in_the_atoms'_spheres_muB": {"least": -0.01, "most": 0.24, "sum": 0.5}}, "RPBE": {"lengths_scaled_by": 1.0047, "ballistic_conductance_along": {"[010]": {"in_quanta_of_2e2_over_h_per_nm_of_width": 3.24, "per_area_of_the_cross_section_per_fOhm_m2": 0.497, "the_bulk's_per_fOhm_m2": 0.0584, "over_the_bulk's": 8.51, "quanta_with_the_chemical_potential_shifted_by_eV": {"-0.2": 3.54, "-0.1": 2.81, "+0.1": 3.12, "+0.2": 2.92}, "percent_in_the_up_spin": 74}, "[001]": {"in_quanta_of_2e2_over_h_per_nm_of_width": 1.38, "per_area_of_the_cross_section_per_fOhm_m2": 0.212, "the_bulk's_per_fOhm_m2": 0.0266, "over_the_bulk's": 7.97, "quanta_with_the_chemical_potential_shifted_by_eV": {"-0.2": 1.72, "-0.1": 1.36, "+0.1": 1.32, "+0.2": 1.3}, "percent_in_the_up_spin": 64}}, "density_of_states_at_the_chemical_potential_per_eV_and_atom_of_the_conductor": 0.868, "the_bulk's_density_of_states": 0.0503, "work_function_eV": 4.42, "excess_energy_eV_per_atom": 0.98, "excess_energy_per_nominal_surface_J_m2": 2.43, "moments_in_the_atoms'_spheres_muB": {"least": -0.04, "most": 0.35, "sum": 0.65}}, "PBEsol+SOC": {"no_result": "It's magnetic in PBEsol, and we added spin–orbit coupling only where there are no moments."}}, "agreement_on_the_conductance_per_area": {"[010]": {"range_across_methods_as_percent_of_their_mean": 16, "it_is": "above the bulk's in every method"}, "[001]": {"range_across_methods_as_percent_of_their_mean": 5, "it_is": "above the bulk's in every method"}}, "inside_the_film": {"about": "In r²SCAN. The shares of the conductance along [010] weigh each state by its projections on the atoms' spheres, which favour d orbitals.", "layers": 3, "spacings_of_the_top_layers_in_the_bulk_and_here_A": [[1.675, 1.61], [1.675, 1.61]], "percent_of_the_conductance_by_layer_from_the_top": [["Nb2P2", 36.9], ["Nb2P2", 26.3], ["Nb2P2", 36.9]]}, "structure_in_r²SCAN": {"repeat_A": [[3.3501, 0.0, 0.0], [0.0, 11.4742, 0.0]], "currents'_directions": {"[010]": [1.0, 0.0, 0.0], "[001]": [0.0, -1.0, 0.0]}, "atoms_A": [["P", 1.675, 7.595, 7.643], ["P", 0.0, 4.61, 7.537], ["Nb", 1.675, 2.793, 7.595], ["Nb", 0.0, 0.205, 7.584], ["P", 0.0, 1.966, 9.2], ["P", 1.675, 10.668, 9.2], ["Nb", 0.0, 8.638, 9.2], ["Nb", 1.675, 5.647, 9.2], ["P", 1.675, 7.595, 10.757], ["P", 0.0, 4.61, 10.863], ["Nb", 1.675, 2.793, 10.805], ["Nb", 0.0, 0.205, 10.816]], "their_moments_muB": [0.02, -0.01, -0.14, 0.59, -0.02, -0.03, 0.01, 0.04, 0.02, -0.01, -0.14, 0.59]}, "notes_on_the_results": {"doubts": ["It has moments in r²SCAN, unlike the bulk in these runs. r²SCAN tends to overestimate a metal's moments, so they may be too large or spurious.", "The methods differ by over half on the largest moment, which is part of their spread."]}, "run_times": ["r²SCAN relaxation of a bulk crystal, in VASP, 2 runs (4 atoms): 45 to 303 s each on 16 vCPUs (AMD EPYC, Intel Xeon).", "r²SCAN bands of a bulk crystal, in VASP (4 atoms): 7,764 s on 32 vCPUs (AMD EPYC).", "PBEsol relaxation of a bulk crystal, in VASP, 2 runs (4 atoms): 20 to 93 s each on 16 vCPUs (AMD EPYC).", "PBEsol bands of a bulk crystal, in VASP (4 atoms): 2,304 s on 32 vCPUs (AMD EPYC).", "RPBE relaxation of a bulk crystal, in VASP, 2 runs (4 atoms): 23 to 115 s each on 16 vCPUs (AMD EPYC).", "RPBE bands of a bulk crystal, in VASP (4 atoms): 3,705 s on 32 vCPUs (AMD EPYC).", "PBEsol bands with spin–orbit coupling of a bulk crystal, in VASP (4 atoms): 16,345 s on 32 vCPUs (Intel Xeon).", "PBEsol relaxation of a film, in VASP, 2 runs (12 atoms): 873 to 1,819 s each on 16 vCPUs (AMD EPYC, Intel Xeon).", "r²SCAN relaxation of a film, in VASP, 2 runs (12 atoms): 733 to 1,799 s each on 16 vCPUs (AMD EPYC, Intel Xeon).", "r²SCAN single point of a film, in VASP, 3 runs (12 atoms): 893 to 3,163 s each on 16 vCPUs (AMD EPYC, Intel Xeon).", "r²SCAN bands of a film, in VASP (12 atoms): 4,603 s on 16 vCPUs (AMD EPYC).", "r²SCAN single point of a bulk crystal, in VASP (4 atoms): 216 s on 16 vCPUs (Intel Xeon).", "PBEsol bands of a film, in VASP (12 atoms): 1,847 s on 16 vCPUs (AMD EPYC).", "PBEsol single point of a film, in VASP (12 atoms): 533 s on 16 vCPUs (AMD EPYC).", "PBEsol single point of a bulk crystal, in VASP (4 atoms): 53 s on 16 vCPUs (Intel Xeon).", "RPBE bands of a film, in VASP (12 atoms): 2,824 s on 16 vCPUs (AMD EPYC).", "RPBE single point of a film, in VASP (12 atoms): 456 s on 16 vCPUs (Intel Xeon).", "RPBE single point of a bulk crystal, in VASP (4 atoms): 102 s on 16 vCPUs (AMD EPYC)."]}